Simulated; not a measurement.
{"formula": "CsScP2Se7", "space_group": "C2", "property": "spin–orbit splittings at the band edges", "method": {"name": "r²SCAN with spin–orbit coupling", "program": "dft", "known_error": "In our tests on 11 semiconductors with no atom heavier than tellurium, r²SCAN's split-off energies were typically 5% under the measured ones (in Carrier and Wei, arXiv:cond-mat/0403409), while its gaps are usually too narrow, and its spin splittings have had only one test against measurement (Sakano et al., arXiv:1205.3005)."}, "notes": ["The bands, and so the gap, were made self-consistent with spin–orbit coupling, with no atom moved.", "Coordinates of k are in the reciprocal axes of the conventional cell.", "The remaining notes are on the crystal's structure and ground state.", "The gap in r²SCAN+rVV10 is typically 20 to 30% too narrow, by our tests."], "values": {"r²SCAN_gap_without_the_coupling_eV": 1.58, "r²SCAN_gap_with_the_coupling_eV": 1.56, "valence_top_at": "near k = (0.08, 0, 0)", "conduction_bottom_at": "near k = (0, 0, 0.04)", "valence_spin_splitting_meV": 24, "valence_spin_splitting_coefficient_α_eV_Å": 0.2, "conduction_spin_splitting_meV": 8, "conduction_spin_splitting_coefficient_α_eV_Å": 0.29}, "structure": {"cell": {"a": 9.202, "b": 10.264, "c": 6.902, "beta": 99.05}, "sites": [["Cs", "2a", 0, 0, 0], ["Sc", "2b", 0, 0.6018, 0.5], ["P", "4c", 0.1956, 0.2467, 0.5875], ["Se", "2b", 0, 0.1067, 0.5], ["Se", "4c", 0.1271, 0.413, 0.7475], ["Se", "4c", 0.1576, 0.6269, 0.2046], ["Se", "4c", 0.2021, 0.7767, 0.6728]], "relaxed_in": "r²SCAN+rVV10", "starting_structure": "a calculated one from the Open Quantum Materials Database"}, "ground_state": {"method": "r²SCAN+rVV10", "program": "dft", "energy_above_hull_meV_per_atom": 0, "magnetic_order": "none"}, "notes_on_the_results": {"notes": ["Without the coupling, neither edge is a threefold level that lies clear of the other bands, so no split-off energy is given.", "Spins at the valence edge: the band's two branches lie 24 meV apart. The edge lies 0.058 Å⁻¹ from Γ, where time reversal makes them meet, and 2.5 meV higher than the band there. Near Γ they part by 2αk, with a linear coefficient α of 0.20 eV Å along [1 0 0] and next to nothing across it. The spins keep mostly to one axis, roughly along [1 0 −2]. Their component along it makes up 93% of their squared length, with each direction of k weighted by its splitting squared. Rashba's pattern makes up 36% of the spins' squared length, with the same weights.", "Spins at the conduction edge: the band's two branches lie 8.3 meV apart. The edge lies 0.038 Å⁻¹ from Γ, where time reversal makes them meet, and 1.9 meV lower than the band there. Near Γ they part by 2αk, with a linear coefficient α of 0.29 eV Å along [2 0 1] and next to nothing across it. The edge's offset is partly in a direction with less splitting, and parts the levels only as 0.015 Å⁻¹ would at the largest α. The spins keep mostly to one axis, roughly along [1 0 −2]. Their component along it makes up 99% of their squared length, with each direction of k weighted by its splitting squared. Rashba's pattern makes up 39% of the spins' squared length, with the same weights."]}, "run_times": {"this_property": ["r²SCAN single point, 2 runs (11 atoms): 7 s (36 k-points) and 17 s (128 k-points) on 4 vCPUs (AMD EPYC).", "r²SCAN single point with band energies (11 atoms, 36 k-points, bands at 72 k-points): 8 s on 16 vCPUs (AMD EPYC).", "r²SCAN single point with band energies (11 atoms, 36 k-points, bands at 5 k-points): 10 s on 4 vCPUs (AMD EPYC).", "r²SCAN+SOC single point with band energies (11 atoms, 36 k-points, with a search for the band edges over many further k-points): 76 s on 16 vCPUs (Intel Xeon).", "Together these used 25 vCPU-minutes."]}}